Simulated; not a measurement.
{"formula": "La(BF4)3", "space_group": "P6_3/m", "property": "spin–orbit splittings at the band edges", "method": {"name": "r²SCAN with spin–orbit coupling", "program": "dft", "known_error": "In our tests on 11 semiconductors with no atom heavier than tellurium, r²SCAN's split-off energies were typically 5% under the measured ones (in Carrier and Wei, arXiv:cond-mat/0403409), while its gaps are usually too narrow, and its spin splittings have had only one test against measurement (Sakano et al., arXiv:1205.3005)."}, "notes": ["The bands, and so the gap, were made self-consistent with spin–orbit coupling, with no atom moved.", "The crystal has an inversion, which with time reversal keeps every level twofold, so no band's spins are split.", "Coordinates of k are in the reciprocal axes of the conventional cell.", "The remaining notes are on the crystal's structure and ground state.", "The gap of a halide in r²SCAN is typically 25 to 35% too narrow, by our tests."], "values": {"r²SCAN_gap_without_the_coupling_eV": 6.37, "r²SCAN_gap_with_the_coupling_eV": 6.29, "valence_top_at": "near k = (0.33, 0.33, 0.42)", "conduction_bottom_at": "Γ", "valence_spin_splitting_meV": 0, "valence_spin_splitting_coefficient_α_eV_Å": 0, "conduction_spin_splitting_meV": 0, "conduction_spin_splitting_coefficient_α_eV_Å": 0}, "structure": {"cell": {"a": 9.113, "c": 5.895}, "sites": [["La", "2c", "1/3", "2/3", 0.25], ["B", "6h", 0.3846, 0.0935, 0.25], ["F", "6h", 0.0243, 0.4698, 0.25], ["F", "6h", 0.2161, 0.0152, 0.25], ["F", "12i", 0.1996, 0.7421, 0.5563]], "relaxed_in": "r²SCAN", "starting_structure": "a guess, made by putting other elements into another crystal's structure, and relaxing or resizing it with learned potentials"}, "ground_state": {"method": "r²SCAN", "program": "dft", "energy_above_hull_meV_per_atom": 0, "magnetic_order": "none"}, "notes_on_the_results": {"notes": ["Without the coupling, neither edge is a threefold level that lies clear of the other bands, so no split-off energy is given."]}, "run_times": {"this_property": ["r²SCAN+SOC single point with band energies (32 atoms, 36 k-points, with a search for the band edges over many further k-points): 19 s on 16 vCPUs (AMD EPYC)."]}}